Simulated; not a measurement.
{"formula": "Ni2RhSb6", "space_group": "P-31m", "property": "Bader charges", "method": {"name": "r²SCAN, with Bader's analysis of the density", "program": "our DFT code", "known_error": "In our tests on over 100 crystals, our DFT code's and VASP's mean charges of an element differed by 0.01 e in the median, and by about 0.3 e at most, in perchlorates, where our DFT code's match a calculation with all the electrons."}, "notes": ["A Bader charge is not an oxidation state: in a salt it's usually smaller, and in an alloy it also counts how the atoms share the space.", "Our own script averages the atoms' charges, and gives any maximum of the density on a bond between two like atoms of a non-metal or metalloid to those atoms.", "Electrons between the atoms, as in an electride, count as an atom's unless the density has a maximum there.", "The values leave out spin–orbit coupling."], "structure": {"cell": {"a": 6.671, "c": 5.028}, "sites": [["Ni", "2c", "1/3", "2/3", 0], ["Rh", "1b", 0, 0, 0.5], ["Sb", "6k", 0.3541, 0, 0.2622]], "relaxed_in": "r²SCAN", "starting_structure": "a calculated one from the Alexandria database"}, "values": {"mean_charges_e": {"Ni": -0.37, "Rh": -0.57, "Sb": 0.22}, "mean_basin_volumes_Å3": {"Ni": 13.8, "Rh": 20.2, "Sb": 24.3}}, "ground_state": {"method": "r²SCAN", "program": "our DFT code", "energy_above_hull_meV_per_atom": 54, "magnetic_order": "none"}, "run_times": {"this_property": ["Our DFT code, r²SCAN single point with Bader charges (9 atoms, 640 k-points): 36 s on 4 vCPUs (AMD EPYC)."]}}